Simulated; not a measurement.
{"formula": "RbTmHgTe3", "space_group": "Cmcm", "property": "band gap", "method": {"name": "HSE06, without phonons or spin–orbit coupling, but for the values that name the coupling", "program": "our DFT code", "known_error": "In our tests on six semiconductors with 4f electrons in the core, HSE06's gap was narrower than the measured one, mostly an edge of absorption, by 0.35 eV on average and by up to 0.6."}, "notes": ["Real 4f levels can lie within the gap, and absorb light below it.", "The remaining notes are on the crystal's structure and ground state.", "Tm is calculated as trivalent, with its 4f electrons held in the core, so their moment and levels are left out. Its PAW file is pslibrary's, regenerated with an added f projector that was set by agreement with VASP.", "Tm's empty 4f level may really lie below the conduction band, and narrow the gap.", "The ground state's values with spin–orbit coupling are our DFT code's without it, plus the changes that VASP finds in r²SCAN, since our DFT code can't add it with our PAW files that hold 4f electrons in the core."], "caution": "The crystal's structure or ground state is in some doubt; see the notes after the results.", "structure": {"cell": {"a": 4.424, "b": 15.982, "c": 11.626}, "sites": [["Rb", "4c", 0, 0.2458, 0.25], ["Tm", "4a", 0, 0, 0], ["Hg", "4c", 0, 0.5446, 0.25], ["Te", "4c", 0, 0.9297, 0.25], ["Te", "8f", 0, 0.3701, 0.5421]], "relaxed_in": "r²SCAN+rVV10", "starting_structure": "a calculated one from the Alexandria database"}, "values": {"band_gap_eV": 1.62, "gap_type": "direct", "valence_top_at": "Γ", "conduction_bottom_at": "Γ", "least_direct_gap_eV": 1.62, "band_gap_with_spin_orbit_eV": 1.4, "least_direct_gap_with_spin_orbit_eV": 1.4}, "ground_state": {"method": "r²SCAN+rVV10", "program": "our DFT code", "energy_above_hull_meV_per_atom": 0, "band_gap_eV": 1.22, "band_gap_with_spin_orbit_eV": 1.0, "magnetic_order_without_4f_moments": "none"}, "notes_on_the_results": {"notes": ["The gap with spin–orbit coupling is HSE06's, less the 0.22 eV that the coupling takes from the gap in VASP's r²SCAN on this structure. That is only an estimate, and may be too wide, since VASP's band edges weren't searched for. The least direct gap with it is estimated in the same way. The coupling can't be added in our DFT code, since our PAW files with 4f electrons in the core are only scalar-relativistic.", "The remaining notes are on the crystal's structure and ground state.", "The ground state's band edges weren't searched for again with spin–orbit coupling, so its gap with that may be too wide."]}, "run_times": {"this_property": ["Our DFT code, HSE06 single point (12 atoms, 48 k-points): 94 s on 32 vCPUs (Intel Xeon)."]}}